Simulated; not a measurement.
{"formula": "AlSiP", "space_group": "R3m", "property": "dielectric response", "method": {"name": "r²SCAN perturbation theory, at 0 K", "program": "dft", "known_error": "In our tests against measurements, in r²SCAN, electronic permittivities of main-group and closed-shell compounds were typically 4% too high (65 crystals), and static ones under 20 were 4% off (85, mostly measured at room temperature)."}, "notes": ["In our tests on crystals that have gaps under 1.5 eV and no Pb or Bi, the electronic permittivity was up to 40% off.", "The indices and the reflectance, at normal incidence, hold well below the gap and above the vibrations, and the polarisability is by Clausius and Mossotti's relation. A single permittivity is a mean over directions, and the single index and the reflectance follow from the mean electronic permittivity. The principal indices are listed lowest first, and the birefringence is their spread.", "Tensors have x along a and y in the plane of a and b, and a Born tensor is that of the atom at its site's listed position, with a row for each direction of the field. An element's sites are numbered in the structure's order.", "The listed frequencies are harmonic, at Γ and transverse, with each degenerate set given once. Stability away from Γ wasn't calculated.", "The static permittivity is for a cell that keeps its shape, so it leaves out any part from a piezoelectric strain.", "The remaining notes are on the crystal's structure and ground state.", "The gap in r²SCAN is typically 20 to 30% too narrow, by our tests."], "caution": "Some of these results are doubtful; see the notes after them.", "values": {"static_permittivity": 10.5, "electronic_permittivity": 9.04, "ionic_permittivity": 1.46, "refractive_index": 3.01, "principal_refractive_indices": [2.989, 2.989, 3.042], "birefringence": 0.053, "reflectance_below_the_gap": 0.251, "electronic_polarisability_Å3_per_formula_unit": 10.7, "static_permittivity_tensor": [[10.3, 0, 0], [0, 10.3, 0], [0, 0, 10.9]], "electronic_permittivity_tensor": [[8.94, 0, 0], [0, 8.94, 0], [0, 0, 9.26]], "born_charges_e": [{"site": "Al1", "mean": 1.99, "tensor": [[2.0, 0, 0], [0, 2.0, 0], [0, 0, 1.96]]}, {"site": "Al2", "mean": 2.33, "tensor": [[2.19, 0, 0], [0, 2.19, 0], [0, 0, 2.59]]}, {"site": "Si1", "mean": 0.75, "tensor": [[0.54, 0, 0], [0, 0.54, 0], [0, 0, 1.16]]}, {"site": "Si2", "mean": -0.61, "tensor": [[-0.5, 0, 0], [0, -0.5, 0], [0, 0, -0.83]]}, {"site": "P1", "mean": -2.09, "tensor": [[-2.04, 0, 0], [0, -2.04, 0], [0, 0, -2.18]]}, {"site": "P2", "mean": -2.36, "tensor": [[-2.2, 0, 0], [0, -2.2, 0], [0, 0, -2.7]]}], "infrared_active_frequencies_cm-1": [98, 107, 274, 296, 418, 437, 441, 450, 476, 499], "permittivity_that_each_adds": [0.02, 0.01, 0.0, 0.04, 0.18, 0.64, 0.01, 0.29, 0.22, 0.06], "other_optical_frequencies_cm-1": [], "highest_polar_longitudinal_frequency_cm-1": 504}, "structure": {"cell": {"a": 3.856, "c": 28.693}, "sites": [["Al", "3a", 0, 0, 0], ["Al", "3a", 0, 0, 0.4445], ["Si", "3a", 0, 0, 0.2194], ["Si", "3a", 0, 0, 0.9133], ["P", "3a", 0, 0, 0.1397], ["P", "3a", 0, 0, 0.3623]], "relaxed_in": "r²SCAN", "starting_structure": "a calculated one from the Alexandria database"}, "ground_state": {"method": "r²SCAN", "program": "dft", "energy_above_hull_meV_per_atom": 61, "magnetic_order": "none"}, "notes_on_the_results": {"notes": ["The k-mesh may be coarse for the vibrations. It wasn't refined further, since a small error in their forces would change the static permittivity by under 4%.", "Of the 1.46 that the ions add to the mean permittivity, 0.64 comes from the vibration at 437 cm⁻¹ (kinetic energy 51% Al and 47% P), 0.29 from that at 450 cm⁻¹ (52% Al and 39% P) and 0.22 from that at 476 cm⁻¹ (68% Si and 25% P). The lowest vibration that adds 0.1 or more is at 418 cm⁻¹ (53% Al and 47% P), and adds 0.18. The polar vibrations' mean frequency, weighted by what each adds and taken over inverse squares, is 445 cm⁻¹. That leaves out those under 418 cm⁻¹, which together add only 0.06.", "The lowest optical vibration's kinetic energy is 49% P and 42% Al, and the highest one's 98% Si."]}, "run_times": {"this_property": ["r²SCAN DFPT Γ-point phonons, permittivity and Born charges with their ground state (6 atoms, 121 k-points, further k-points of its own for the field's response): 16 s on 16 vCPUs (AMD EPYC)."]}}